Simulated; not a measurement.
{"formula": "Ag2GaBi", "space_group": "R-3m", "property": "optical response and colour of a metal", "method": {"name": "r²SCAN", "program": "dft", "known_error": "In our tests on 21 metals, its reflectance near 633 nm missed the measured one by 4 percentage points in the median, but by 19 to 28 in copper, TiN and AuAl₂, and in an earlier test by 38 in VN."}, "notes": ["The spectrum is that of independent particles, without local fields or spin–orbit coupling. The free electrons' damping isn't calculated, but taken as 0.1 eV. The transitions between bands are smeared by 0.1 eV, and their lifetimes, which would smooth peaks and dips, are left out.", "A reflectance is a flat surface's at normal incidence, and the colour is that of its mirror reflection in daylight. They and ε are means over polarisations. The film is free-standing and has that mean ε, and the sunlight is AM1.5G. The sphere is far smaller than the wavelength, and a value for a range is a mean over photon energy. The dip is the lowest clear local minimum from 390 to 750 nm, and its place is only rough.", "r²SCAN puts the filled d bands of Ag too high, so any transitions from them begin too low, in a true metal by some tenths of an eV.", "The lowest plasmon is taken as the first energy at which ε₁ rises through zero with an ε₂ under 2, or under 5 if that zero is sharp. The strongest peak of energy loss can lie far higher. Over 8 eV ε₁ often grazes zero, so the plasmon can be many eV wide, and another zero could have counted. Its energy hasn't been tested against measurement."], "values": {"unscreened_plasma_energy_of_free_electrons_eV": 6.81, "least_unscreened_plasma_energy_over_polarisations_eV": 6.61, "polarisation_of_plasmon_and_onset": "none, as they are those of the mean ε", "lowest_plasmon_eV": 10.69, "interband_onset_eV": null, "reflectance_percent": {"450 nm": 57, "550 nm": 67, "633 nm": 71, "650 nm": 73}, "permittivity_at_633_nm": {"ε1": -14, "ε2": 16}, "dip_in_reflectance": {"wavelength_nm": 420, "reflectance_percent": 55}, "interband_ε2": {"0.5 eV": 46, "0.75 eV": 48, "1 eV": 43, "1.25 eV": 38, "1.5 eV": 30, "2 eV": 16, "3 eV": 12, "5 eV": 4.7}, "plasmonic_quality_−ε1/ε2_at_633_nm": 0.88, "colour_CIELAB": {"L*": 86, "a*": -1, "b*": 8, "C*": 8}, "sunlight_absorbed_by_an_opaque_piece_percent": 27, "daylight_through_a_10_nm_film_percent": 24, "width_of_hyperbolic_range_eV": 0.0, "absorption_of_a_small_sphere_in_water_um2_per_um3": {"400 to 700 nm": 17, "700 to 1350 nm": 3.0}, "mean_interband_ε2_from_800_to_2500_nm": 41}, "structure": {"cell": {"a": 4.476, "c": 14.992}, "sites": [["Ag", "6c", 0, 0, 0.2823], ["Ga", "3a", 0, 0, 0], ["Bi", "3b", 0, 0, 0.5]], "relaxed_in": "r²SCAN", "starting_structure": "a calculated one from the Alexandria database"}, "ground_state": {"method": "r²SCAN", "program": "dft", "energy_above_hull_meV_per_atom": 152, "magnetic_order": "none"}, "notes_on_the_results": {"notes": ["The free electrons' plasma energy is 6.81 eV (6.6 across c and 7.2 along c). With the transitions between bands, the lowest plasmon lies at 10.69 eV, where the mean ε₁ rises through zero and ε₂, with the free electrons' part, is 0.86.", "Up to 8 eV, the mean ε₂ of the transitions between bands has a local peak of 13 at 3.2 eV. It is already over 1 at 0.3 eV, the lowest energy that is looked at, so no onset is given. A clear window, in which it stays under 1 just above the plasmon, is looked for only where the plasmon lies under 5 eV.", "At 633 nm, depending on the polarisation, it reflects 70% across c and 73% along c, a contrast of 2 points by the unrounded values.", "The absorption of a small sphere of it in water has no strong, clear peak between 0.5 and 5 eV, but rises to 111 μm² per μm³ by 5 eV. The sphere's plasmon needs ε₁ near −3.5 and a small ε₂."]}, "run_times": {"this_property": ["r²SCAN single point with independent-particle optics (4 atoms, 700 k-points, 175-point k-mesh for the optics, 60 bands, k·p interpolation between the k-points): 37 s on 4 vCPUs (Intel Xeon)."]}}